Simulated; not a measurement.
{"formula": "BaCuSeF", "space_group": "P4/nmm", "property": "relaxed structure and ground state", "method": {"name": "vdW-DF-cx", "program": "VASP 6.6.1", "in_general": "The crystal is relaxed with density functional theory in VASP, a plane-wave PAW code, using vdW-DF-cx, a nonlocal van der Waals functional, with spin. DFT starts from a learned potential's guess (PET-MAD or PET-OMat) where that lies near the starting structure, and from the starting structure too where the guess goes far. A few collinear magnetic orders are tried wherever a moment survives, and the relaxation keeps the starting symmetry unless such an order lowers it. All this is at 0 K, for perfectly ordered crystals, without zero-point energy, spin–orbit coupling or a Hubbard U. VASP gives the energies, forces and stresses, and our own optimiser moves the atoms and the cell, with the stress corrected for the finite cutoff."}, "structure": {"origin_choice": 2, "cell": {"a": 4.196, "c": 9.015}, "sites": [["Ba", "2c", 0.25, 0.25, 0.3269], ["Cu", "2a", 0.75, 0.25, 0], ["Se", "2c", 0.25, 0.25, 0.8449], ["F", "2b", 0.75, 0.25, 0.5]], "relaxed_in": "vdW-DF-cx", "starting_structure": "a calculated one from the Materials Project", "before_relaxation": {"space_group": "P4/nmm", "origin_choice": 2, "cell": {"a": 4.264, "c": 9.247}, "sites": [["Ba", "2c", 0.25, 0.25, 0.3276], ["Cu", "2a", 0.75, 0.25, 0], ["Se", "2c", 0.25, 0.25, 0.8488], ["F", "2b", 0.75, 0.25, 0.5]]}}, "values": {"volume_Å3_per_atom": 19.84, "density_g_per_cm3": 6.25, "formation_energy_eV_per_atom": -2.098, "band_gap_eV": 1.41, "least_direct_gap_eV": 1.41, "magnetic_order": "none"}, "notes_on_the_results": {"notes": ["Relaxed BaCuSeF: space group P4/nmm, 8 atoms in the primitive cell, 19.84 Å³ per atom, 6.25 g/cm³", "Neighbours: Ba has 4 F at 2.61 Å and 4 Se at 3.35 Å [BaF₄Se₄ square antiprism]. Cu has 4 Se at 2.52 Å and 4 Cu at 2.97 Å [CuSe₄ tetrahedron]. Se has 4 Cu at 2.52 Å and 4 Ba at 3.35 Å. F has 4 Ba at 2.61 Å. The shortest Ba–Cu distance is 3.62 Å.", "Formation energy: −2.098 eV per atom, from bcc Ba (space group Im-3m), fcc Cu (space group Fm-3m), trigonal Se (space group P3_121) and F₂ molecules.", "Magnetism: no moments survive from a start with parallel spins.", "Band gap (vdW-DF-cx): 1.41 eV, direct, at Γ."]}, "run_times": {"this_calculation": ["VASP, vdW-DF-cx single point, 2 runs (8 atoms): 35 s (128 k-points) and 42 s (32 k-points, spin-polarised, light settings) on 16 vCPUs.", "The learned potential PET-OMat, finite-difference Hessian to precondition DFT's relaxation (8 atoms): 10 s on 4 vCPUs (AMD EPYC).", "VASP, vdW-DF-cx relaxation (8 atoms, 32 k-points, 3 steps): 65 s on 16 vCPUs (Intel Xeon).", "VASP, vdW-DF-cx single point with band energies (8 atoms, 64 k-points, bands at 83 k-points): 81 s on 16 vCPUs (Intel Xeon).", "Together these used 60 vCPU-minutes."]}}